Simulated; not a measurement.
{"formula": "C7H6AgNO2", "space_group": "Pna2_1", "property": "spin–orbit splittings at the band edges", "method": {"name": "r²SCAN with spin–orbit coupling", "program": "dft", "known_error": "In our tests on 11 semiconductors with no atom heavier than tellurium, r²SCAN's split-off energies were typically 5% under the measured ones (in Carrier and Wei, arXiv:cond-mat/0403409), while its gaps are usually too narrow, and its spin splittings have had only one test against measurement (Sakano et al., arXiv:1205.3005)."}, "notes": ["The bands, and so the gap, were made self-consistent with spin–orbit coupling, with no atom moved.", "Coordinates of k are in the reciprocal axes of the conventional cell.", "The remaining notes are on the crystal's structure and ground state.", "r²SCAN+rVV10 puts Cu's and Ag's filled d levels too high, so such a compound's gap is typically 0.6 to 1.1 eV too narrow, and can close."], "values": {"r²SCAN_gap_without_the_coupling_eV": 2.68, "r²SCAN_gap_with_the_coupling_eV": 2.66, "valence_top_at": "Γ", "conduction_bottom_at": "near k = (0.33, 0, 0)", "valence_spin_splitting_meV": 0, "valence_spin_splitting_coefficient_α_eV_Å": "under 0.05", "conduction_spin_splitting_meV": 1}, "structure": {"cell": {"a": 5.838, "b": 23.654, "c": 4.854}, "sites": [["Ag", "4a", 0.2099, 0.2329, 0.025], ["C", "4a", 0.015, 0.0958, 0.0796], ["C", "4a", 0.0478, 0.8656, 0.7838], ["C", "4a", 0.0928, 0.4144, 0.3336], ["C", "4a", 0.1327, 0.9474, 0.5035], ["C", "4a", 0.1541, 0.3309, 0.6346], ["C", "4a", 0.1547, 0.4527, 0.1314], ["C", "4a", 0.237, 0.3702, 0.413], ["O", "4a", 0.036, 0.6603, 0.2424], ["O", "4a", 0.2145, 0.7893, 0.1972], ["N", "4a", 0.109, 0.1782, 0.3551], ["H", "4a", 0.0338, 0.2023, 0.5058], ["H", "4a", 0.0704, 0.5815, 0.9383], ["H", "4a", 0.0374, 0.486, 0.0723], ["H", "4a", 0.0821, 0.9767, 0.3428], ["H", "4a", 0.1795, 0.1011, 0.9782], ["H", "4a", 0.2567, 0.1622, 0.4386]], "relaxed_in": "r²SCAN+rVV10", "starting_structure": "a measured one from the Crystallography Open Database"}, "ground_state": {"method": "r²SCAN+rVV10", "program": "dft", "energy_above_hull_meV_per_atom": 203, "magnetic_order": "none"}, "notes_on_the_results": {"notes": ["Without the coupling, neither edge is a threefold level that lies clear of the other bands, so no split-off energy is given.", "Spins at the valence edge: the band's two branches lie within 1 meV of each other. Near Γ they have no splitting that is linear in k, or one with a coefficient under 0.05 eV Å. The fit gives about 0.021, which is too small to be resolved here.", "Spins at the conduction edge: the band's two branches lie within 1 meV of each other. The edge lies 0.179 Å⁻¹ from the zone-boundary point k = (0.5, 0, 0), where time reversal makes them meet, and 28 meV lower than the band there. That is more than the splitting, so the edge has been moved by something else, and no linear coefficient describes it.", "The remaining notes are on the crystal's structure and ground state.", "Its volume ends 5% smaller than in the measured structure from which it began. The calculation leaves out thermal and zero-point expansion."]}, "run_times": {"this_property": ["r²SCAN single point, 2 runs (68 atoms): 15 s (18 k-points) and 31 s (60 k-points) on 16 vCPUs (AMD EPYC).", "r²SCAN single point with band energies, 3 runs (68 atoms, 18 k-points): from 17 s (bands at 6 k-points) to 43 s (bands at 59 k-points) on 16 vCPUs (AMD EPYC), summing to 84 s.", "r²SCAN+SOC single point with band energies (68 atoms, 18 k-points, with a search for the band edges over many further k-points): 3.7 min on 16 vCPUs (AMD EPYC).", "Together these used 93 vCPU-minutes."]}}